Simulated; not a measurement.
{"formula": "LiTb2FeO6", "space_group": "R-3", "property": "electric field gradients and quadrupole couplings", "method": {"name": "r²SCAN+U (U = 2.5 eV on Fe)", "program": "our DFT code", "known_error": "In our tests on 74 crystals, none a known magnet or with a U, 83 quadrupole couplings lay typically 10% from the measured ones, but small ones can be far off, and in four salts with nearly degenerate d orbitals Fe's Mössbauer splittings were mostly 1.6 to 3 times too large."}, "notes": ["The gradients are for atoms at rest. Vzz is the tensor's principal value of largest size. A coupling is the size of eQVzz/h, for the isotope's tabulated quadrupole moment Q (Stone, IAEA, INDC(NDS)-0833, 2021).", "The gradients are those of the magnetic state, whose order, uneven filling of the orbitals or slight distortion can give a site a gradient or an asymmetry that the structure's symmetry forbids. Where it makes a site's atoms differ, the largest is given. An NQR line leaves out the hyperfine field of that order, which would split it.", "Any hyperfine field from the 4f moments of Tb is left out.", "The remaining notes are on the crystal's structure and ground state.", "Tb is calculated as trivalent, with its 4f electrons held in the core, so their moment and levels are left out. Its PAW file is pslibrary's, regenerated with an added f projector that was set by agreement with VASP.", "Tb's filled 4f level can really lie above the anions' bands, and narrow the gap greatly.", "In our tests on oxides, the gap in r²SCAN with a U missed measured ones by 0.5 eV on average, and was about as often too wide as too narrow.", "r²SCAN+U can choose the wrong magnetic order, or give one to a crystal that really has none."], "structure": {"cell": {"a": 5.373, "c": 12.458}, "sites": [["Li", "3a", 0, 0, 0], ["Tb", "6c", 0, 0, 0.2516], ["Fe", "3b", 0, 0, 0.5], ["O", "18f", 0.0204, 0.4297, 0.2498]], "relaxed_in": "r²SCAN+U (U = 2.5 eV on Fe)", "starting_structure": "a guess, made by putting other elements into another crystal's structure, and relaxing or resizing it with learned potentials"}, "values": {"sites": {"Li": {"Vzz_1e21_V_per_m2": 0.086, "asymmetry": 0.0, "Vzz_axis": "along c", "isotope": "7Li", "quadrupole_coupling_size_MHz": 0.083, "highest_NQR_line_MHz": 0.041}, "Tb": {"Vzz_1e21_V_per_m2": null}, "Fe": {"Vzz_1e21_V_per_m2": 0.6, "asymmetry": 0.13}, "O": {"Vzz_1e21_V_per_m2": 8.0, "asymmetry": 0.36, "isotope": "17O", "quadrupole_coupling_size_MHz": 4.95, "highest_NQR_line_MHz": 1.45}}}, "ground_state": {"method": "r²SCAN+U", "program": "our DFT code", "energy_above_hull_meV_per_atom": 41, "magnetic_order_without_4f_moments": "antiferromagnetic"}, "notes_on_the_results": {"notes": ["In 10²¹ V/m², Vzz comes out as +16.6 (asymmetry 0.00) at Tb. That isn't given as a value, since the 4f electrons are frozen as a round shell, which leaves out their own gradient."]}, "run_times": {"this_property": ["Our DFT code, r²SCAN+U single point with electric field gradients (20 atoms, 216 k-points, spin-polarised): 23 s on 16 vCPUs (Intel Xeon)."]}}